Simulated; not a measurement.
{"formula": "Mg5Au4Ga4", "space_group": "I4/m", "property": "plasma frequency and Fermi velocity", "method": {"name": "r²SCAN", "program": "The DFT code and BoltzTraP2 26.3.1", "known_error": "In our tests on 28 metals, its plasma frequencies missed the measured ones by 13% in the median and were mostly too high, most of all in the magnets Fe and FeSn, at 1.7 and 2.6 times the measured."}, "notes": ["BoltzTraP2 interpolated the bands from 2639 irreducible k-points. The sums over the Fermi surface are at 300 K, without spin–orbit coupling. The plasma frequency is Drude's, unscreened. All electrons are taken to have one mean free path λ, which isn't calculated. Correlations that make electrons heavier are left out."], "structure": {"cell": {"a": 11.004, "c": 3.991}, "sites": [["Mg", "2a", 0, 0, 0], ["Mg", "8h", 0.2964, 0.3693, 0], ["Au", "8h", 0.0626, 0.2377, 0], ["Ga", "8h", 0.1043, 0.5839, 0]], "relaxed_in": "r²SCAN", "starting_structure": "a calculated one from the Alexandria database"}, "values": {"plasma_frequency_eV": 5.73, "rms_fermi_velocity_1e5_m_per_s": 8.65, "resistivity_times_mean_free_path_1e-16_ohm_m2": 14.1, "lowest_plasma_frequency_eV": 5.32, "highest_plasma_frequency_eV": 6.47, "resistivity_times_mean_free_path_along_best_axis_1e-16_ohm_m2": 11.8, "resistivity_times_mean_free_path_along_worst_axis_1e-16_ohm_m2": 15.7}, "ground_state": {"method": "r²SCAN", "program": "dft", "energy_above_hull_meV_per_atom": 78, "magnetic_order": "none"}, "notes_on_the_results": {"notes": ["The plasma frequency is 5.32 eV in the ab plane and 6.47 along c, with a root mean square of 5.73. On their own k-mesh, these sums have 0.31 states per eV and atom at the Fermi level.", "The resistivity times λ is 15.7 × 10⁻¹⁶ Ω m² in the ab plane and 11.8 along c, with a harmonic mean of 14.1."]}, "run_times": {"this_property": ["r²SCAN single point with band energies, 11 runs (13 atoms, 180 k-points): from 15 s (bands at 143 k-points) to 2.8 min (bands at 1,076 k-points) on 16 vCPUs, summing to 8.6 min.", "BoltzTraP2, band interpolation and Boltzmann transport, 5 runs (13 atoms, 8 bands): from 8 s (53 irreducible k-points) to 58 s (2,639 irreducible k-points) on 4 vCPUs (AMD EPYC), summing to 1.8 min.", "Together these used 2.4 vCPU-hours."]}}